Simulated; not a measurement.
{"formula": "Mg3TeSe2", "space_group": "Cc", "property": "large polarons", "method": {"name": "r²SCAN+rVV10, by Fröhlich's model and Feynman's solution of it, from the band masses, the Born charges and the vibrations at Γ, with the response to a field in r²SCAN", "program": "dft", "known_error": "In our tests on six simple semiconductors and halides, the electrons' coupling lay within 20% of the value that follows from measurements in five (listed by Devreese, arXiv:cond-mat/0004497) and was half of it in CuCl (whose measured phonon we took from memory), and holes, edges of d or f bands and compounds of Pb, Bi or Po weren't tested."}, "notes": ["Spin–orbit coupling is left out. Where an edge is made of the levels of Te or Se, other than s levels, it can change that carrier's mass severalfold, and the other values change with the mass.", "Masses are in electron masses, at the polar phonons' energy from each band edge, and α is the Fröhlich coupling. The model leaves out short-range forces, which can trap a carrier whatever its α.", "Here k is in the reciprocal vectors of the cell that is given.", "The remaining notes are on the crystal's structure and ground state.", "The gap in r²SCAN+rVV10 is typically 20 to 30% too narrow, by our tests.", "With spin–orbit coupling a gap in r²SCAN+rVV10 is usually too narrow, so it needn't be nearer the real one than the gap without."], "structure": {"cell": {"a": 7.461, "b": 12.939, "c": 7.452, "beta": 109.3}, "sites": [["Mg", "4a", 0, 0.0824, 0], ["Mg", "4a", 0.0262, 0.239, 0.5018], ["Mg", "4a", 0.031, 0.4057, 0.0222], ["Te", "4a", 0.3934, 0.086, 0.1308], ["Se", "4a", 0.3928, 0.2544, 0.6339], ["Se", "4a", 0.3947, 0.4175, 0.1332]], "relaxed_in": "r²SCAN+rVV10", "starting_structure": "a calculated one from the Alexandria database"}, "values": {"electron_frohlich_coupling": 0.635, "electron_polaron_binding_meV": 26, "electron_polaron_mass_m_e": 0.23, "hole_frohlich_coupling": null, "hole_polaron_binding_meV": null, "hole_polaron_mass_m_e": null, "mean_longitudinal_polar_phonon_meV": 40}, "ground_state": {"method": "r²SCAN+rVV10", "program": "dft", "energy_above_hull_meV_per_atom": 27, "magnetic_order": "none"}, "notes_on_the_results": {"notes": ["ε∞ is 4.54 and ε₀ is 6.94, and 1/ε∞ − 1/ε₀, as a mean over directions, is 0.0760. The longitudinal polar modes that screen most lie at about 41 meV.", "Electrons, at Γ: the conductivity mass is 0.21, and α uses ⟨√m⟩² = 0.21. Summed over the polar modes, α is 0.64, and with a mean phonon of 40 meV the length √(ħ/2mω) is 21.4 Å. The polaron is bound by 25.7 meV, and its mass is 0.23.", "Holes, at the zone-boundary point k = (0, 1, 0): the conductivity mass is 0.96, and α uses ⟨√m⟩² = 1.2. Summed over the polar modes, α is 1.56, and with a mean phonon of 40 meV the length √(ħ/2mω) is 8.7 Å. The polaron is bound by 64.2 meV, and its mass is 1.4. With the band's anisotropy, the coupling is taken to add to the polaron's mass as α = 2.04 would in a round band. By direction and band, the masses run from about 0.47 to 6.8 or more, so one mass stands for them only roughly. None of these numbers for the holes counts as a value, since in r²SCAN+rVV10 another valley at Γ, or a flat stretch of the band, lies within 0.05 eV of their edge, and the model leaves that out."]}, "run_times": {"this_property": ["r²SCAN+rVV10 finite-difference Γ-point phonons with their ground state (12 atoms, 60 k-points): 4.0 min on 16 vCPUs (AMD EPYC).", "r²SCAN DFPT permittivity and Born charges with their ground state (12 atoms, 60 k-points, further k-points of its own for the field's response): 62 s on 16 vCPUs (AMD EPYC).", "r²SCAN+rVV10 single point with band energies, 2 runs (12 atoms, 3×3×3 k-mesh, bands at 105 k-points): 15 to 22 s each on 16 vCPUs (AMD EPYC).", "r²SCAN+rVV10 single point with band energies, 2 runs (12 atoms, 3×3×3 k-mesh): 12 s (bands at 6 k-points) and 16 s (bands at 10 k-points) on 4 vCPUs (AMD EPYC).", "Together these used 91 vCPU-minutes."]}}